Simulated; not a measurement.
{"material": "amorphous SiO₂/largely crystalline HfO₂ with an oxide layer of 75% Ba and 25% La", "family": "dipole layers between amorphous silica and largely crystalline hafnia", "design": {"dopant": "Ba", "codopant": "La", "share": 25}, "added_cations_1e14_per_cm2": {"Ba": 5.44, "La": 1.81}, "method": "Learned potentials made this structure. NEP89 quenched the two films, and PET-MAD relaxed them, and then, with every mass set to 25 u, melted the middle of the stack at 5000 K, held it at 3200 K for 4.5 ps, cooled it to 1400 K in 9 ps and then to 100 K, and relaxed it. r²SCAN at 500 eV (PAW, Γ point, dipole correction) then relaxed it for up to 12 steps, towards 0.12 eV/Å. Atoms tagged 0 stayed where the potentials put them, and those tagged 2 moved as one body. The undoped stacks' and crystalline oxides' values were calculated beforehand in the DFT code, with the same PAW files. A threshold shift is the vacuum step of a blank, which is the same stack with a layer of HfO₂, less this stack's.", "check_against_measurements": "This method missed its check: for six elements, differences between mean shifts were 0.32 V off, where 0.25 was allowed and predicting no change gives 0.44. That supports a large change's direction, and not its size. The other quantities are unchecked. No measured shift was compared for Ba.", "limits": "There is no silicon channel, gate metal or fixed charge, and the layer was put at the interface by hand. The potentials have no explicit long-range electrostatics. PET-MAD's energies favour large dipoles more than r²SCAN's do, so it probably exaggerates differences between layers. The slab's free faces can set its gap. The melt's height is fixed by an assumed volume for each oxide, which the added thickness mostly repeats.", "note": "This is one small glass. Its step scatters from glass to glass by 0.6 to 1.2 V, depending on the layer, so only the mean of many is a prediction. A state's shares are as the DFT code divides it among the atoms, and another division would give other shares.", "zero_of_the_shifts": "The blank only adds HfO₂ to HfO₂, which should shift nothing, yet its vacuum step lies 0.26 ± 0.05 V from that of the stack with no layer, for an unknown cause. So the zero of these shifts is unsure by about that much, and those from the blank were mostly more negative than the measured ones.", "threshold_shift_of_all_cells_V": {"mean": -1.266, "standard_error": 0.076, "cells": 128, "mean_from_the_stack_with_no_layer": -1.001}, "r2SCAN": {"vacuum_step_hafnia_less_silica_eV": 0.539, "slab_gap_eV": 3.225, "highest_filled_state_shares": {"O": 0.93, "Si": 0.0, "Hf": 0.02, "Ba": 0.04, "La": 0.0}, "lowest_empty_state_shares": {"O": 0.66, "Si": 0.2, "Hf": 0.0, "Ba": 0.07, "La": 0.07}, "threshold_shift_V": -2.241, "largest_force_left_eV_per_angstrom": 0.078, "dopants": {"Ba": {"effective_coordination_number": 4.85, "oxygen_bond_angstrom": 2.637, "share_of_its_oxygens_on_Si": 0.36, "share_of_its_oxygens_on_Hf": 0.6}, "La": {"effective_coordination_number": 2.98, "oxygen_bond_angstrom": 2.237, "share_of_its_oxygens_on_Si": 0.29, "share_of_its_oxygens_on_Hf": 0.57}}, "Si_O_Si_bridges": 45, "oxygens_on_one_Si": 6, "O_O_bonds": 0}, "structure_from_the_learned_potentials": {"cell_angstrom": [10.5, 10.5, 30.0], "elements": "O O O O O Si Si Si Si O Si Si O O O O O O O O Si Si O O Si Si O O O O Si O O Si Si O O Si O O Si Si Si Si O Si O O O O O O Si Si O O O Si O O O O O Si O O O O O Si O O Hf O Hf Hf Hf Hf O O O O O O O O O O O Hf O O O O O O O O O O O O O O Hf Hf Hf O O O O O Hf Hf Hf O O O O O Hf Hf Hf Hf Hf Hf O Hf O Hf Hf O O O O O Hf Hf O O Hf O O O O O Ba La Ba La O O Ba Ba O O Ba O O O Ba", "tags": "01101001111001001110010101100011110000111111101110000111000000000011100122111121112121122122212112121221121221212121121212212222112211112122211211111111111111111", "positions_angstrom": [[1.5, 6.109, 8.79], [7.697, 8.821, 10.543], [1.495, 10.19, 11.862], [9.453, 1.032, 5.463], [9.742, 8.811, 11.973], [4.208, 8.184, 6.468], [9.647, 2.476, 6.258], [9.561, 7.144, 11.932], [2.118, 8.96, 11.053], [3.466, 9.449, 10.349], [7.208, 4.702, 9.742], [3.072, 6.487, 8.656], [7.533, 4.379, 8.159], [3.511, 2.338, 14.883], [8.498, 3.562, 5.844], [2.8, 2.696, 7.782], [2.112, 1.481, 10.044], [7.914, 0.277, 12.362], [5.483, 7.773, 11.505], [9.347, 2.106, 7.821], [7.524, 4.675, 6.573], [4.339, 2.057, 13.558], [7.769, 8.031, 7.902], [3.142, 3.834, 10.979], [6.704, 9.218, 7.932], [0.339, 7.227, 9.118], [7.932, 6.855, 12.146], [3.265, 4.152, 5.698], [8.193, 6.123, 6.188], [9.105, 8.671, 5.662], [1.964, 1.264, 11.678], [5.838, 4.135, 10.529], [9.191, 0.386, 10.023], [6.274, 10.423, 12.794], [9.963, 10.041, 5.974], [0.976, 9.902, 5.455], [5.645, 8.907, 6.746], [2.952, 1.328, 8.647], [5.624, 0.197, 11.3], [0.84, 2.156, 12.368], [6.965, 7.433, 10.951], [4.053, 7.026, 11.564], [8.721, 9.856, 11.229], [4.525, 4.244, 11.55], [9.853, 6.719, 10.307], [2.338, 2.895, 6.225], [5.804, 1.24, 13.682], [3.701, 6.546, 10.098], [6.948, 6.316, 9.8], [3.351, 7.867, 7.821], [0.69, 3.065, 6.093], [9.98, 10.101, 7.596], [4.397, 5.188, 6.336], [4.855, 10.144, 9.998], [5.726, 9.07, 9.2], [3.402, 1.317, 12.456], [5.934, 4.643, 6.133], [2.359, 10.478, 6.07], [3.961, 5.355, 7.904], [3.424, 9.337, 5.648], [2.252, 0.192, 7.702], [2.692, 1.472, 5.475], [4.458, 0.77, 8.91], [8.807, 7.499, 6.795], [10.143, 7.243, 7.658], [4.354, 6.725, 5.721], [1.147, 8.451, 9.84], [10.444, 6.224, 12.843], [8.396, 4.086, 10.638], [9.003, 0.622, 8.378], [7.481, 0.161, 7.948], [2.728, 7.818, 12.086], [3.967, 5.022, 24.116], [5.117, 3.271, 24.541], [7.942, 8.488, 20.46], [8.281, 4.994, 20.394], [2.92, 1.56, 20.331], [0.234, 3.25, 18.895], [10.367, 3.281, 24.545], [3.969, 2.141, 18.564], [6.774, 6.764, 20.861], [8.716, 3.21, 14.265], [2.675, 3.279, 24.492], [6.752, 1.65, 18.944], [5.438, 5.023, 22.727], [4.114, 3.231, 20.805], [5.196, 7.005, 16.936], [5.437, 8.524, 22.725], [10.364, 10.28, 24.54], [5.689, 6.622, 18.736], [7.922, 10.278, 24.491], [7.964, 8.528, 22.533], [5.438, 1.526, 22.722], [7.314, 10.166, 16.516], [2.673, 10.276, 24.488], [0.478, 3.275, 16.818], [3.929, 10.364, 20.209], [2.717, 1.531, 22.533], [9.32, 3.216, 20.56], [2.715, 8.53, 22.528], [1.525, 3.323, 20.738], [5.114, 10.275, 24.538], [5.112, 6.773, 24.54], [1.462, 10.393, 20.889], [8.571, 8.698, 16.88], [1.303, 10.281, 23.015], [5.591, 3.307, 19.278], [7.966, 5.027, 22.535], [10.363, 6.777, 24.541], [1.382, 8.597, 18.972], [7.921, 6.781, 24.491], [9.644, 4.978, 18.808], [6.556, 3.275, 23.015], [8.149, 1.464, 20.34], [1.306, 3.281, 23.017], [4.315, 7.778, 19.605], [9.385, 6.928, 20.433], [7.967, 1.53, 22.534], [6.895, 10.218, 20.911], [7.924, 3.278, 24.492], [2.866, 4.874, 20.425], [3.965, 8.524, 24.113], [9.216, 8.528, 24.119], [0.378, 6.656, 19.083], [6.552, 6.775, 23.016], [9.219, 5.027, 24.119], [2.671, 6.78, 24.484], [3.97, 1.524, 24.116], [1.802, 6.713, 20.835], [0.308, 10.409, 18.817], [6.554, 10.276, 23.015], [0.187, 8.53, 22.729], [4.333, 5.049, 19.026], [6.855, 3.291, 20.928], [7.316, 8.142, 18.532], [5.586, 3.494, 17.076], [9.219, 1.53, 24.12], [2.785, 8.713, 20.44], [0.189, 1.534, 22.729], [2.716, 5.025, 22.531], [1.301, 6.779, 23.012], [1.538, 1.496, 18.773], [9.259, 9.998, 20.014], [0.187, 5.029, 22.727], [9.459, 1.627, 18.679], [6.943, 4.933, 18.909], [9.926, 5.562, 15.492], [7.67, 2.872, 12.525], [6.025, 6.94, 14.636], [3.486, 3.688, 16.936], [5.074, 3.372, 12.852], [8.29, 7.46, 15.424], [5.283, 10.088, 18.04], [0.684, 4.254, 10.894], [1.704, 5.012, 18.732], [6.038, 9.141, 13.604], [0.582, 1.518, 15.047], [10.186, 10.058, 16.939], [10.091, 7.305, 17.438], [4.419, 5.693, 12.399], [7.76, 2.117, 16.607]]}, "structure_after_r2SCAN": {"cell_angstrom": [10.5, 10.5, 30.0], "elements": "O O O O O Si Si Si Si O Si Si O O O O O O O O Si Si O O Si Si O O O O Si O O Si Si O O Si O O Si Si Si Si O Si O O O O O O Si Si O O O Si O O O O O Si O O O O O Si O O Hf O Hf Hf Hf Hf O O O O O O O O O O O Hf O O O O O O O O O O O O O O Hf Hf Hf O O O O O Hf Hf Hf O O O O O Hf Hf Hf Hf Hf Hf O Hf O Hf Hf O O O O O Hf Hf O O Hf O O O O O Ba La Ba La O O Ba Ba O O Ba O O O Ba", "tags": "01101001111001001110010101100011110000111111101110000111000000000011100122111121112121122122212112121221121221212121121212212222112211112122211211111111111111111", "positions_angstrom": [[1.5, 6.109, 8.79], [7.728, 8.835, 10.518], [1.521, 10.183, 11.867], [9.453, 1.032, 5.463], [9.806, 8.802, 11.912], [4.208, 8.184, 6.468], [9.647, 2.476, 6.258], [9.632, 7.146, 11.888], [2.154, 8.952, 11.068], [3.499, 9.455, 10.37], [7.251, 4.73, 9.733], [3.072, 6.487, 8.656], [7.533, 4.379, 8.159], [3.699, 2.276, 14.827], [8.498, 3.562, 5.844], [2.8, 2.696, 7.782], [2.111, 1.453, 10.031], [8.002, 0.261, 12.344], [5.526, 7.717, 11.483], [9.347, 2.106, 7.821], [7.524, 4.675, 6.573], [4.456, 1.991, 13.471], [7.769, 8.031, 7.902], [3.201, 3.788, 10.881], [6.704, 9.218, 7.932], [0.358, 7.24, 9.112], [8.013, 6.85, 12.099], [3.265, 4.152, 5.698], [8.193, 6.123, 6.188], [9.105, 8.671, 5.662], [1.997, 1.25, 11.668], [5.887, 4.159, 10.492], [9.223, 0.392, 10.0], [6.387, 10.366, 12.769], [9.963, 10.041, 5.974], [0.976, 9.902, 5.455], [5.645, 8.907, 6.746], [2.952, 1.328, 8.647], [5.708, 0.178, 11.277], [0.916, 2.173, 12.37], [7.017, 7.44, 10.936], [4.086, 7.004, 11.569], [8.774, 9.85, 11.208], [4.56, 4.219, 11.49], [9.849, 6.733, 10.256], [2.338, 2.895, 6.225], [5.889, 1.179, 13.63], [3.703, 6.562, 10.092], [6.993, 6.337, 9.77], [3.351, 7.867, 7.821], [0.69, 3.065, 6.093], [9.98, 10.101, 7.596], [4.397, 5.188, 6.336], [4.88, 10.15, 10.008], [5.728, 9.067, 9.192], [3.458, 1.265, 12.416], [5.934, 4.643, 6.133], [2.359, 10.478, 6.07], [3.961, 5.355, 7.904], [3.424, 9.337, 5.648], [2.252, 0.192, 7.702], [2.692, 1.472, 5.475], [4.458, 0.77, 8.91], [8.807, 7.499, 6.795], [10.143, 7.243, 7.658], [4.354, 6.725, 5.721], [1.196, 8.442, 9.833], [10.603, 6.232, 12.706], [8.458, 4.106, 10.579], [9.003, 0.622, 8.378], [7.481, 0.161, 7.948], [2.772, 7.813, 12.097], [4.56, 5.093, 23.801], [5.71, 3.342, 24.226], [8.532, 8.575, 20.162], [8.844, 5.082, 20.084], [3.502, 1.633, 20.01], [0.761, 3.299, 18.652], [10.96, 3.352, 24.23], [4.528, 2.233, 18.258], [7.373, 6.824, 20.528], [8.598, 3.731, 14.046], [3.268, 3.35, 24.176], [7.302, 1.747, 18.611], [6.03, 5.093, 22.412], [4.689, 3.305, 20.491], [5.749, 7.224, 16.722], [6.029, 8.595, 22.409], [10.956, 10.351, 24.224], [6.278, 6.718, 18.486], [8.514, 10.349, 24.175], [8.556, 8.599, 22.218], [6.031, 1.596, 22.407], [7.985, 10.34, 16.176], [3.265, 10.346, 24.172], [0.845, 3.323, 16.542], [4.491, 10.438, 19.839], [3.309, 1.602, 22.217], [9.883, 3.296, 20.26], [3.307, 8.6, 22.212], [2.098, 3.38, 20.431], [5.707, 10.345, 24.222], [5.705, 6.843, 24.224], [2.047, 10.473, 20.557], [9.136, 8.794, 16.581], [1.895, 10.352, 22.699], [6.149, 3.402, 18.954], [8.558, 5.098, 22.22], [10.956, 6.848, 24.226], [1.98, 8.644, 18.668], [8.513, 6.852, 24.175], [10.218, 5.055, 18.518], [7.148, 3.346, 22.7], [8.68, 1.532, 20.041], [1.898, 3.352, 22.701], [4.938, 7.86, 19.385], [9.972, 7.019, 20.11], [8.56, 1.601, 22.219], [7.459, 10.3, 20.58], [8.517, 3.349, 24.176], [3.434, 4.935, 20.13], [4.558, 8.594, 23.798], [9.808, 8.598, 23.803], [0.957, 6.724, 18.776], [7.144, 6.845, 22.7], [9.811, 5.098, 23.804], [3.264, 6.85, 24.168], [4.563, 1.595, 23.8], [2.384, 6.769, 20.506], [0.905, 10.458, 18.626], [7.146, 10.347, 22.7], [0.779, 8.6, 22.413], [4.91, 5.164, 18.751], [7.423, 3.374, 20.598], [7.905, 8.259, 18.222], [6.081, 3.658, 16.736], [9.812, 1.601, 23.804], [3.382, 8.774, 20.135], [0.781, 1.604, 22.413], [3.309, 5.095, 22.215], [1.893, 6.849, 22.696], [2.1, 1.574, 18.428], [9.854, 10.057, 19.797], [0.779, 5.099, 22.411], [10.021, 1.649, 18.433], [7.526, 5.009, 18.569], [10.34, 5.556, 15.353], [7.699, 2.901, 12.458], [6.542, 6.759, 14.516], [3.936, 3.809, 16.716], [5.125, 3.314, 12.752], [8.783, 7.577, 15.123], [5.872, 10.153, 17.686], [0.718, 4.275, 10.945], [2.278, 5.032, 18.402], [6.182, 9.051, 13.535], [1.218, 1.34, 15.138], [10.813, 10.065, 16.735], [10.646, 7.367, 17.136], [4.415, 5.641, 12.368], [8.353, 2.307, 16.374]]}, "run_times": ["melt and quench of 2 cells with the learned potential PET-MAD, 64 runs (161 atoms): 2,527 to 5,559 s each on 4 vCPUs (AMD EPYC, Intel Xeon).", "r²SCAN relaxation, 128 runs (161 atoms): 138 to 1,475 s each on 16 vCPUs (AMD EPYC, Intel Xeon).", "HSE06 single point, 4 runs (161 atoms): 414 to 770 s each on 16 vCPUs (AMD EPYC, Intel Xeon)."]}